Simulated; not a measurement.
{"formula": "Hf3RhIrCuAl3", "space_group": "P-6", "property": "electric field gradients and quadrupole couplings", "method": {"name": "r²SCAN", "program": "dft", "known_error": "These runs use's own PAW data, which differ from the ground state's."}, "notes": ["The gradients are for atoms at rest. Vzz is the tensor's principal value of largest size. A coupling is the size of eQVzz/h, for the isotope's tabulated quadrupole moment Q (Stone, IAEA, INDC(NDS)-0833, 2021).", "Spin–orbit coupling is left out, which can move the gradients at and beside Hf and Ir. In our tests it moved some heavy elements' by next to nothing, and Bi's in Bi₂Se₃ by over half."], "caution": "Some of these results are doubtful; see the notes after them.", "values": {"sites": {"Hf": {"Vzz_1e21_V_per_m2": 18.9, "asymmetry": 0.13, "isotope": "177Hf", "quadrupole_coupling_size_MHz": 1536, "highest_NQR_line_MHz": 329}, "Rh": {"Vzz_1e21_V_per_m2": 15.6, "asymmetry": 0.0}, "Ir": {"Vzz_1e21_V_per_m2": 41.4, "asymmetry": 0.0, "Vzz_axis": "along c", "isotope": "191Ir", "quadrupole_coupling_size_MHz": 817, "highest_NQR_line_MHz": 409}, "Cu": {"Vzz_1e21_V_per_m2": 4.14, "asymmetry": 0.0, "isotope": "63Cu", "quadrupole_coupling_size_MHz": 22.0, "highest_NQR_line_MHz": 11.0}, "Al": {"Vzz_1e21_V_per_m2": 1.69, "asymmetry": 0.92, "isotope": "27Al", "quadrupole_coupling_size_MHz": 6.0, "highest_NQR_line_MHz": 1.61}}}, "structure": {"cell": {"a": 7.181, "c": 3.351}, "sites": [["Hf", "3j", 0.0672, 0.3332, 0], ["Rh", "1b", 0, 0, 0.5], ["Ir", "1d", "1/3", "2/3", 0.5], ["Cu", "1e", "2/3", "1/3", 0], ["Al", "3k", 0.41, 0.3327, 0.5]], "relaxed_in": "r²SCAN", "starting_structure": "a calculated one from the Open Quantum Materials Database"}, "ground_state": {"method": "r²SCAN", "program": "dft", "energy_above_hull_meV_per_atom": 8, "magnetic_order": "none"}, "notes_on_the_results": {"notes": ["By Löwdin's projections in the DFT code, Ir's d orbitals hold 8.00 electrons, and dxy + dx²−y² − (dxz + dyz)/2 − dz² is +0.02, with z along the axis of Vzz. These counts move charge from anions to cations, so they compare only between sites with like neighbours, and to about 0.03 electron. A positive imbalance makes Vzz more positive, but uneven p orbitals, which aren't counted, often outweigh it.", "The gradient at Ir is less sure than the known error says.", "At Hf, Rh, Cu and Al, a coarser mesh of k-points may change the gradient by up to a quarter, or by 0.04 × 10²¹ V/m² where it is small.", "Where the asymmetry is near 1, Vzz's sign and axis say little."]}, "run_times": {"this_property": ["r²SCAN single point with electric field gradients (9 atoms, 3,456 k-points): 3.6 min on 4 vCPUs (Intel Xeon).", "r²SCAN single point with electric field gradients on a coarser k-mesh as a check (9 atoms, 1,425 k-points): 64 s on 4 vCPUs (Intel Xeon).", "r²SCAN single point (9 atoms, 735 k-points): 46 s on 4 vCPUs (AMD EPYC).", "Together these used 22 vCPU-minutes."]}}